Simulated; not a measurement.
{"capacitor": "A film of wurtzite Al₀.₆₇Sc₀.₃₃N (0001), 8 cation planes thick, at the polar bulk's lattice, between Ti-ended TiN(111) electrodes, with Hf in place of all the outermost cations at the top face", "model": "It's a periodic stack at 0 K, which starts as one domain with abrupt, coherent interfaces, though the search may move their outermost anions. One slab of the electrode joins the film's top to the next image's bottom, which shorts the capacitor. The cell's area is 27.6 Å², each plane has 3 of the film's cations, and the electrodes are strained onto it. The alloy is one ordered arrangement, with the same composition in every layer, and its rarer cations in zigzag chains of neighbours across the film, so its gap can differ from a random alloy's. Unless a change is named, the film starts stoichiometric, in whole bilayers. Polarisation is counted from the flat, layered form's, so it points to the metal-polar face.", "method": "Plane-wave PAW DFT in VASP 6.6.1 at 520 eV, with 6 irreducible k-points, Gaussian smearing of 0.15 eV and no spin. For each face the learned potential PET-MAD proposed structures, from a basin-hopping search of the registry and the outermost atoms' places, at one orientation of the electrode. Where it found several low ones, they were ranked by three DFT steps each, in a film of 6 cation planes whose middle was held as in the bulk. The whole stack's atoms and its third cell vector were then relaxed in r²SCAN+rVV10, with PET-MAD proposing the steps. Every other method is a single point on that structure. A barrier is the distance from the Fermi level to the film's band edge, extrapolated to its outermost cations along the straight line of the electrostatic potential at its middle's atoms, whose slope is the field. In a polar (001) fluorite that line is fitted with a tail from each face, which falls to 31% a plane, so its field is the one that the middle would have without the faces' distortions. r²SCAN+rVV10's edges are those of a crystal that repeats the film's middle, on a Γ-centred mesh and without spin–orbit coupling. Each other method's edges are those, moved by its difference from r²SCAN+rVV10 in the bulk. r²SCAN+rVV10, PBEsol, LDA and RPBE, whose gaps are too small, are each self-consistent in the whole stack, as is TASK, whose gap is wider. The values with HSE06's edges keep r²SCAN+rVV10's potential and Fermi level in the stack. The polarisation is the Berry phase of the crystal that repeats the middle, and the displacement field adds the electrons' response to the film's field, by PBEsol's optical permittivity. A layer's offset is null where it lacks a fifth or more of the bulk's anions. A contact is a pair within 1.2 times the sum of its covalent radii, and isn't a bond where anions lie between two metals.", "known_errors": "These ideal interfaces miss our marks against measured ones, which are rough, oxidised and full of defects. Our 52 barriers with HSE06's edges are a mean of 0.6 eV (28%) off, counting three that we couldn't calculate as wholly wrong, and their changes between electrodes 0.47 eV (94%), with 71% of signs right. In GaN the Fermi level always came out too near the valence band, by up to 1.2 eV. In our own tests, HSE06 in the whole stack differed from its edges alone by a mean of 0.15 eV, and by up to 0.7 (25%). An electrode twice as thick moved two stacks' barriers by up to 0.07 eV (3%), and Quantum ESPRESSO matched VASP's PBEsol barriers to a mean of 0.01 eV (under 1%). The barriers' changes on switching also miss our mark. Eight are a mean of 0.7 eV (130%) from measured ones, which is worse than guessing no change. SrRuO₃'s screening length on BaTiO₃ is 2.1 and 3.4 times two measured ones. An electrode twice as thick moved two stacks' changes by 0.05 eV (14 and 10%). The four built-in voltages that we checked against measurements were a mean of 1.3 V (about 190%) off, and two had the wrong sign. These energies have no measured values to be checked against. Faces of nearly the same energy can have very different barriers, and the search can miss a lower one. Between HfO₂, Hf₀.₅Zr₀.₅O₂ and ZrO₂ on one electrode, beyond the usual shift between those films, 30% of the barriers differed by over 0.25 eV (14% of their mean), and the worst by 2.5 eV, which can reverse the change on switching. So such a difference may come from the face that was found, and not from the film or electrode.", "doubts": ["The electrode is strained by up to 5.6%."], "the_film's_bulk": {"lattice": "stress-free", "atoms_in_its_cell": 12, "that_cell's_r²SCAN+rVV10_edges_A": [5.636, 5.657, 4.96], "angles_deg": [90.0, 90.0, 119.9], "gaps_eV": {"r²SCAN+rVV10": 3.28, "PBEsol": 2.8, "LDA": 2.75, "RPBE": 2.94, "TASK": 3.93, "HSE06": 4.2}, "the_polar_phase's_r²SCAN+rVV10_polarisation_across_the_film_uC_per_cm2": 106.3, "its_PBEsol_optical_permittivity": 5.7}, "the_electrodes": {"crystal": "rock-salt TiN", "face": "Ti-ended TiN(111)", "r²SCAN+rVV10_bulk_a_b_c_A": [4.222, 4.222, 4.222], "principal_strains_to_fit_the_film_percent": [-5.1, -5.6], "atomic_planes": 7, "atoms_in_its_first_plane": {"Ti": 4}}, "on_switching": {"about": "Each polarity has its own lowest interfaces, so these include any change in their bonding or registry, which a real electrode may not follow. The effective screening length is ε₀ times the barrier's change over the displacement field's, and is negative where that bonding outweighs the imperfect screening.", "the_bottom_electrode": {"electron_barrier_with_the_polarisation_pointing_away_less_towards_it_eV": {"r²SCAN+rVV10": -1.32, "PBEsol": -1.19, "LDA": -1.16, "RPBE": -1.23, "TASK": -1.43, "the_methods_agree_in_sign": "yes", "PBEsol_on_a_finer_k-mesh": -1.21}, "r²SCAN+rVV10_effective_screening_length_A": -0.052}, "the_top_electrode": {"electron_barrier_with_the_polarisation_pointing_away_less_towards_it_eV": {"the_methods_agree_in_sign": "yes"}}, "built-in_voltage_as_the_top's_electron_barrier_less_the_bottom's_interpolated_to_no_displacement_field_V": {"the_methods_agree_in_sign": "yes"}, "mean_of_the_two_electron_barriers_upwards_less_downwards_eV": {"r²SCAN+rVV10": -0.6, "PBEsol": -0.53, "LDA": -0.51, "RPBE": -0.55, "TASK": -0.67, "the_methods_agree_in_sign": "yes"}, "energy_polarised_upwards_less_downwards_J_per_m2": {"r²SCAN+rVV10": -0.82, "PBEsol": -0.75, "LDA": -0.81, "RPBE": -0.63, "the_methods_agree_in_sign": "yes", "PBEsol_on_a_finer_k-mesh": -0.76}, "r²SCAN+rVV10_voltage_on_the_top_electrode_that_would_make_both_equally_stable_to_first_order_V": 0.37}, "what_the_change_does": {"about": "These are against the same capacitor with no change. The changed face was searched afresh, so they include any change in its reconstruction or registry, which can outweigh a small change's own effect.", "without_the_change": "It stays polar, with 106% of the bulk's polarisation across its middle.", "polarised_upwards": {"outcome": "It stays polar, with 101% of the bulk's polarisation across its middle.", "shift_of_the_top's_electron_barrier_eV": {"the_methods_agree_in_sign": "yes"}}, "polarised_downwards": {"outcome": "It stays polar, with 106% of the bulk's polarisation across its middle.", "shift_of_the_top's_electron_barrier_eV": {"r²SCAN+rVV10": 0.04, "PBEsol": 0.0, "LDA": -0.01, "RPBE": 0.01, "TASK": 0.12, "the_methods_agree_in_sign": "too close to tell"}}}, "polarised_upwards": {"outcome": "It stays polar, with 101% of the bulk's polarisation across its middle.", "between_the_outermost_cation_planes_A": 17.69, "barriers_at_the_bottom_and_top_eV": {"HSE06's edges on r²SCAN+rVV10's line-up": {"for_electrons": [0.85, 1.24], "for_holes": [3.31, 2.92]}, "r²SCAN+rVV10": {"for_electrons": [0.51, 0.91], "for_holes": [2.74, 2.34]}, "PBEsol": {"for_electrons": [0.35, 0.69], "for_holes": [2.41, 2.07]}, "LDA": {"for_electrons": [0.33, 0.65], "for_holes": [2.38, 2.06]}, "RPBE": {"for_electrons": [0.43, 0.79], "for_holes": [2.48, 2.12]}, "TASK": {"for_electrons": [0.74, 1.2], "for_holes": [3.15, 2.69]}, "PBEsol_on_a_finer_k-mesh": {"for_electrons": [0.33, 0.69], "for_holes": [2.42, 2.06]}}, "r²SCAN+rVV10_in_the_middle": {"upward_polarisation_of_its_structure_at_no_field_uC_per_cm2": 107.0, "upward_displacement_field_uC_per_cm2": 108.1, "strain_across_the_film_percent": 0.4}, "r²SCAN+rVV10_cation_planes_from_the_bottom": {"height_A": [0.0, 2.46, 4.93, 7.43, 9.92, 12.39, 14.85, 17.69], "cations'_offset_above_their_layer's_anions_A": [0.61, 0.5, 0.51, 0.52, 0.52, 0.5, 0.5, 0.2], "that_offset_in_the_bulk_A": [0.5, 0.5, 0.5, 0.5, 0.5, 0.5, 0.5, 0.5], "states_at_the_Fermi_level_per_eV_and_cation": [0.057, 0.0075, 0.00086, 0.00024, 0.00047, 0.0052, 0.015, 0.28], "cations'_mean_Bader_charge_e": [2.14, 2.23, 2.23, 2.23, 2.23, 2.22, 2.02, 1.34]}, "r²SCAN+rVV10_interfaces": {"bottom": {"outermost_cations_to_the_electrode's_first_plane_A": 2.46, "that_plane's_buckling_A": 0.08, "outermost_non-metals'_heights_beyond_those_cations_A": {"N": [0.17, 0.82, 0.85]}, "contacts_from_the_film_to_the_electrode": [{"pair": "N–Ti", "per_nm2": 25.3, "shortest_and_mean_A": [2.25, 2.31]}, {"pair": "Al–Ti", "per_nm2": 14.5, "shortest_and_mean_A": [2.63, 2.86]}, {"pair": "Sc–Ti", "per_nm2": 14.5, "shortest_and_mean_A": [2.68, 3.18]}], "Bader_charge_of_the_electrode's_nearer_half_e_per_nm2": 5.76, "outermost_non-metals'_mean_Bader_charges_e": {"N": -2.18}, "search": "Of 192 structures relaxed on PET-MAD, no other was distinct and low enough to try in DFT."}, "top": {"outermost_cations_to_the_electrode's_first_plane_A": 2.66, "that_plane's_buckling_A": 0.05, "outermost_non-metals'_heights_beyond_those_cations_A": {"N": [-0.93, -0.92, 1.25]}, "contacts_from_the_film_to_the_electrode": [{"pair": "N–Ti", "per_nm2": 10.9, "shortest_and_mean_A": [2.14, 2.14]}, {"pair": "Hf–Ti", "per_nm2": 43.4, "shortest_and_mean_A": [2.83, 3.32]}], "the_film_is_reconstructed_here": "Its last bilayer has flipped over, with N outside its cations.", "Bader_charge_of_the_electrode's_nearer_half_e_per_nm2": 2.77, "outermost_non-metals'_mean_Bader_charges_e": {"N": -1.85}, "search": "PET-MAD relaxed 192 structures, and DFT tried 4. In J/m² over the chosen one they had 0.25, 0.00, 0.02, 0.39 in r²SCAN+rVV10, roughly, and -0.02, 0.00, 0.07, 0.08 on PET-MAD."}}, "r²SCAN+rVV10_structure": {"formula": "N36Sc7Al14Hf3Ti16", "cell_A": [[5.636, 0.0, 0.0], [-2.818, 4.905, 0.0], [2.131, 0.035, 30.264]], "atoms_x_y_z_A": "Ti 1.73 3.26 -4.90; Ti 0.34 0.81 -4.89; Ti -1.08 3.28 -4.89; Ti 3.13 0.80 -4.89; N 4.54 1.64 -3.68; N 3.14 4.12 -3.66; N 1.75 1.63 -3.64; N 0.31 4.08 -3.64; Ti 4.54 0.01 -2.48; Ti 0.32 2.43 -2.48; Ti 3.16 2.52 -2.47; Ti -1.07 4.90 -2.41; N 1.71 3.13 -0.85; N 4.53 1.79 -0.82; N 1.96 0.01 -0.17; Al 2.78 1.67 -0.01; Al -0.04 3.24 0.00; Sc 5.53 0.01 0.01; N 0.13 3.07 1.84; N 2.95 1.86 1.84; N 5.48 0.01 2.18; Sc 1.97 0.01 2.31; Al -0.94 1.70 2.53; Al 1.88 3.22 2.53; N -1.03 1.81 4.39; N 1.79 3.11 4.39; N 2.06 0.01 4.50; Sc 5.60 0.01 4.83; Al 0.02 3.25 4.99; Al 2.84 1.67 4.99; N 0.08 3.15 6.86; N 2.90 1.78 6.86; N 5.51 0.01 7.01; Sc 1.94 0.01 7.40; Al -0.94 1.68 7.44; Al 1.87 3.24 7.44; N -1.02 1.78 9.32; N 1.80 3.14 9.32; N 2.02 0.01 9.57; Sc 5.56 0.01 9.89; Al 2.85 1.71 9.93; Al 0.03 3.22 9.94; N 2.94 1.82 11.80; N 0.12 3.11 11.82; N 5.49 0.01 12.06; Sc 1.98 0.02 12.26; Al -0.95 1.71 12.45; Al 1.88 3.22 12.46; N -1.02 1.82 14.34; N 2.09 0.02 14.35; N 1.81 3.11 14.35; Sc 0.01 0.01 14.71; Al 0.01 3.28 14.90; Al 2.84 1.65 14.95; N -2.73 4.89 16.77; N -0.02 3.28 16.77; Hf 1.99 0.13 17.64; Hf 1.81 3.35 17.69; Hf -0.79 1.58 17.74; N 1.04 1.66 18.94; Ti 3.87 0.03 20.33; Ti 2.47 2.42 20.33; Ti 1.01 0.05 20.35; Ti -0.31 2.51 20.38; N -1.77 3.30 21.54; N 2.45 0.84 21.54; N -0.36 0.86 21.55; N 1.08 3.30 21.55; Ti 2.46 4.12 22.78; Ti 3.87 1.66 22.78; Ti -0.35 4.13 22.79; Ti 1.05 1.67 22.81; N 3.87 0.04 24.07; N 2.46 2.49 24.08; N 1.05 0.03 24.08; N -0.36 2.49 24.08"}}, "polarised_downwards": {"outcome": "It stays polar, with 106% of the bulk's polarisation across its middle.", "between_the_outermost_cation_planes_A": 17.67, "barriers_at_the_bottom_and_top_eV": {"HSE06's edges on r²SCAN+rVV10's line-up": {"for_electrons": [2.17, 1.12], "for_holes": [2.17, 3.21]}, "r²SCAN+rVV10": {"for_electrons": [1.83, 0.79], "for_holes": [1.6, 2.64]}, "PBEsol": {"for_electrons": [1.54, 0.56], "for_holes": [1.39, 2.37]}, "LDA": {"for_electrons": [1.49, 0.52], "for_holes": [1.4, 2.37]}, "RPBE": {"for_electrons": [1.66, 0.65], "for_holes": [1.42, 2.43]}, "TASK": {"for_electrons": [2.17, 1.11], "for_holes": [1.9, 2.96]}, "PBEsol_on_a_finer_k-mesh": {"for_electrons": [1.55, 0.57], "for_holes": [1.39, 2.37]}}, "upward_field_in_the_film_MV_per_cm": {"r²SCAN+rVV10": -5.9, "PBEsol": -5.5, "LDA": -5.5, "RPBE": -5.7, "TASK": -6.0}, "r²SCAN+rVV10_in_the_middle": {"upward_polarisation_of_its_structure_at_no_field_uC_per_cm2": -112.1, "upward_displacement_field_uC_per_cm2": -115.1, "strain_across_the_film_percent": 0.6}, "r²SCAN+rVV10_cation_planes_from_the_bottom": {"height_A": [0.0, 2.51, 5.0, 7.5, 10.0, 12.48, 15.0, 17.67], "cations'_offset_above_their_layer's_anions_A": [-0.56, -0.53, -0.54, -0.54, -0.53, -0.54, -0.56, -1.06], "that_offset_in_the_bulk_A": [-0.5, -0.5, -0.5, -0.5, -0.5, -0.5, -0.5, -0.5], "states_at_the_Fermi_level_per_eV_and_cation": [0.022, 0.0061, 0.00096, 0.00026, 0.00093, 0.0043, 0.064, 0.36], "cations'_mean_Bader_charge_e": [1.74, 2.22, 2.23, 2.23, 2.23, 2.22, 2.19, 1.57]}, "r²SCAN+rVV10_interfaces": {"bottom": {"outermost_cations_to_the_electrode's_first_plane_A": 2.61, "that_plane's_buckling_A": 0.21, "outermost_non-metals'_heights_beyond_those_cations_A": {"N": [-0.59, -0.59, -0.51]}, "contacts_from_the_film_to_the_electrode": [{"pair": "Sc–Ti", "per_nm2": 25.3, "shortest_and_mean_A": [2.78, 3.69]}, {"pair": "Al–Ti", "per_nm2": 21.7, "shortest_and_mean_A": [3.01, 3.03]}], "Bader_charge_of_the_electrode's_nearer_half_e_per_nm2": -0.09, "outermost_non-metals'_mean_Bader_charges_e": {"N": -2.23}, "search": "PET-MAD relaxed 192 structures, and DFT tried 4. In J/m² over the chosen one they had 0.00, 0.58, 0.59, 0.72 in r²SCAN+rVV10, roughly, and 0.00, 0.15, 0.19, 0.21 on PET-MAD."}, "top": {"outermost_cations_to_the_electrode's_first_plane_A": 2.71, "that_plane's_buckling_A": 0.02, "outermost_non-metals'_heights_beyond_those_cations_A": {"N": [0.69, 1.14, 1.36]}, "contacts_from_the_film_to_the_electrode": [{"pair": "N–Ti", "per_nm2": 25.3, "shortest_and_mean_A": [2.01, 2.17]}, {"pair": "Hf–Ti", "per_nm2": 43.4, "shortest_and_mean_A": [2.85, 3.38]}], "Bader_charge_of_the_electrode's_nearer_half_e_per_nm2": 7.66, "outermost_non-metals'_mean_Bader_charges_e": {"N": -1.83}, "search": "Of 192 structures relaxed on PET-MAD, no other was distinct and low enough to try in DFT."}}, "r²SCAN+rVV10_structure": {"formula": "N36Hf3Al14Sc7Ti16", "cell_A": [[5.636, 0.0, 0.0], [-2.818, 4.905, 0.0], [0.102, -1.626, 30.466]], "atoms_x_y_z_A": "N 2.29 2.45 -6.35; N 0.88 0.00 -6.35; N -0.53 2.45 -6.35; N 3.70 0.00 -6.34; Ti 2.28 0.82 -5.06; Ti 3.70 3.27 -5.05; Ti 0.88 3.26 -5.05; Ti 5.12 0.82 -5.05; N -0.55 4.09 -3.81; N 3.71 1.65 -3.81; N 2.30 4.08 -3.81; N 0.88 1.63 -3.80; Ti 3.69 0.00 -2.75; Ti -0.51 2.48 -2.58; Ti 2.30 2.43 -2.58; Ti 0.84 0.01 -2.54; Al 3.75 3.25 -0.02; Al 0.93 1.65 -0.02; Sc 0.90 4.90 0.03; N -2.63 4.90 0.51; N 2.71 1.80 0.59; N -0.11 3.09 0.59; Al 2.78 1.68 2.47; Al -0.04 3.21 2.47; Sc -2.77 4.90 2.60; N 0.76 4.90 2.90; N 3.83 3.10 3.11; N 1.01 1.79 3.11; Al 3.75 3.21 4.98; Al 0.93 1.68 4.98; Sc 0.84 4.90 5.04; N -2.70 4.90 5.40; N 2.71 1.77 5.60; N -0.11 3.12 5.61; Al 2.79 1.67 7.48; Al -0.03 3.22 7.48; Sc -2.78 4.90 7.55; N 0.77 4.90 7.92; N 3.82 3.12 8.09; N 1.01 1.78 8.09; Al 3.75 3.22 9.96; Al 0.93 1.68 9.97; Sc 0.85 4.90 10.06; N -2.69 4.90 10.40; N 2.71 1.78 10.59; N -0.11 3.11 10.59; Al 2.79 1.68 12.47; Al -0.03 3.22 12.47; Sc -2.77 4.90 12.52; N 0.79 4.90 12.88; N 1.01 1.77 13.09; N 3.83 3.12 13.10; Al 0.94 1.67 14.96; Al 3.76 3.23 14.97; Sc 0.87 4.90 15.06; N -2.64 4.90 15.45; N 2.70 1.81 15.61; N -0.11 3.09 15.61; Hf 5.60 0.04 17.62; Hf 2.87 1.57 17.69; Hf 0.07 3.34 17.70; N -1.87 3.30 18.36; N 0.97 1.63 18.81; N 3.82 0.01 19.03; Ti -1.83 3.28 20.37; Ti -0.43 0.87 20.37; Ti 1.03 3.26 20.38; Ti 2.36 0.79 20.39; N 2.41 4.12 21.59; N 3.78 1.64 21.59; N -0.41 4.07 21.60; N 0.99 1.64 21.63; Ti 3.81 0.01 22.83; Ti 2.39 2.46 22.84; Ti 0.99 0.01 22.84; Ti -0.42 2.46 22.84"}}, "run_times": ["r²SCAN+rVV10 relaxation of the film's bulk crystal in VASP (12 atoms): 1,844 s on 32 vCPUs (AMD EPYC).", "r²SCAN+rVV10, PBEsol, LDA, RPBE, TASK band edges of the film's bulk crystal in VASP (12 atoms): 82 s on 32 vCPUs (Intel Xeon).", "HSE06 band edges of the film's bulk crystal in VASP (12 atoms): 927 s on 32 vCPUs (AMD EPYC).", "r²SCAN+rVV10 Berry phases and PBEsol optical permittivity of the film's bulk crystal in VASP (12 atoms): 672 s on 32 vCPUs (AMD EPYC).", "r²SCAN+rVV10 relaxation of an electrode's bulk crystal in VASP (8 atoms): 752 s on 16 vCPUs (AMD EPYC).", "search for an interface's structure with the learned potential PET-MAD, 4 runs (52 atoms): 140 to 227 s each on 32 vCPUs (Intel Xeon).", "first relaxation of a capacitor with the learned potential PET-MAD, 11 runs (64 to 76 atoms): 13 to 23 s each on 8 vCPUs (AMD EPYC, Intel Xeon).", "r²SCAN+rVV10 relaxation of a capacitor in VASP, with steps from PET-MAD, 11 runs (64 to 76 atoms): 969 to 1,923 s each on 32 vCPUs (AMD EPYC, Intel Xeon).", "r²SCAN+rVV10 single point of a capacitor in VASP, with Bader charges by critic2, 3 runs (76 atoms): 509 to 726 s each on 32 vCPUs (AMD EPYC, Intel Xeon).", "PBEsol, LDA, RPBE single points of a capacitor in VASP, 3 runs (76 atoms): 489 to 704 s each on 32 vCPUs (AMD EPYC).", "PBEsol single point of a capacitor in VASP, 3 runs (76 atoms): 373 to 750 s each on 32 vCPUs (AMD EPYC).", "r²SCAN+rVV10 single point of a capacitor with spin in VASP, 3 runs (76 atoms): 1,182 to 2,076 s each on 32 vCPUs (AMD EPYC, Intel Xeon).", "TASK single point of a capacitor in VASP, 3 runs (76 atoms): 473 to 858 s each on 32 vCPUs (AMD EPYC, Intel Xeon).", "r²SCAN+rVV10 band edges and Berry phase of a crystal that repeats the film's middle in VASP, 3 runs (12 atoms): 75 to 108 s each on 32 vCPUs (AMD EPYC)."]}